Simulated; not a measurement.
{"formula": "Mg3RhSn", "space_group": "Cmcm", "property": "Bader charges", "method": {"name": "r²SCAN, with Bader's analysis of the density", "program": "our DFT code", "known_error": "In our tests on over 100 crystals, our DFT code's and VASP's mean charges of an element differed by 0.01 e in the median, and by about 0.3 e at most, in perchlorates, where our DFT code's match a calculation with all the electrons."}, "notes": ["A Bader charge is not an oxidation state: in a salt it's usually smaller, and in an alloy it also counts how the atoms share the space.", "Our own script averages the atoms' charges, and gives any maximum of the density on a bond between two like atoms of a non-metal or metalloid to those atoms.", "Electrons between the atoms, as in an electride, count as an atom's unless the density has a maximum there.", "The values leave out spin–orbit coupling."], "structure": {"cell": {"a": 4.456, "b": 9.902, "c": 8.832}, "sites": [["Mg", "4c", 0, 0.4175, 0.25], ["Mg", "8f", 0, 0.2999, 0.5882], ["Rh", "4c", 0, 0.1429, 0.25], ["Sn", "4a", 0, 0, 0]], "relaxed_in": "r²SCAN", "starting_structure": "a calculated one from the Alexandria database"}, "values": {"mean_charges_e": {"Mg": 1.5, "Rh": -3.11, "Sn": -1.39}, "mean_basin_volumes_Å3": {"Mg": 7.0, "Rh": 39.7, "Sn": 36.7}}, "ground_state": {"method": "r²SCAN", "program": "our DFT code", "energy_above_hull_meV_per_atom": 2, "magnetic_order": "none"}, "run_times": {"this_property": ["Our DFT code, r²SCAN single point with Bader charges (10 atoms, 450 k-points): 38 s on 4 vCPUs (AMD EPYC)."]}}